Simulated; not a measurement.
{"formula": "GdNpCl6", "space_group": "C2", "property": "band gap", "method": {"name": "HSE06, without phonons or spin–orbit coupling", "program": "dft", "known_error": "We have no test on such magnets, and in our tests on four magnetic dioxides of actinides HSE06 missed the measured gap by 0.3 eV on average."}, "notes": ["Whether the gap is direct is judged in the zone of the magnetic cell, which is twice as large as the crystal's primitive cell and folds its bands.", "Spin–orbit coupling, which is left out, splits a partly filled f shell, and may change this gap markedly.", "The remaining notes are on the crystal's structure and ground state.", "A partly filled 5f shell has several states in r²SCAN, and a calculation can end in one that is up to 0.1 eV per atom above the lowest, with another gap and another ranking of the magnetic orders.", "The ground state's moments on neptunium are the spins alone, without the orbital moments that spin–orbit coupling brings. The real moments on neptunium, and their order, may be quite different, or they may vanish.", "r²SCAN puts the filled 5f levels of neptunium too high and the empty ones too low, so the real gap may be much wider than r²SCAN's, as it was by 1.5 to 2 eV in our tests of three dioxides.", "r²SCAN+rVV10 can choose the wrong magnetic order, or give one to a crystal that really has none."], "caution": "The crystal's structure or ground state is in some doubt; see the notes after the results.", "values": {"band_gap_eV": 3.65, "gap_type": "direct", "least_direct_gap_eV": 3.65, "band_gap_with_spin_orbit_eV": null}, "structure": {"cell": {"a": 7.082, "b": 12.313, "c": 6.266, "beta": 112.21}, "sites": [["Gd", "2a", 0, 0, 0], ["Np", "2a", 0, 0.6693, 0], ["Cl", "4c", 0.2205, 0.8387, 0.2609], ["Cl", "4c", 0.2369, 0.0095, 0.7542], ["Cl", "4c", 0.2449, 0.6543, 0.7488]], "relaxed_in": "r²SCAN+rVV10", "starting_structure": "a calculated one from the Open Quantum Materials Database"}, "ground_state": {"method": "r²SCAN+rVV10", "program": "dft", "energy_above_hull_meV_per_atom": 106, "band_gap_eV": 1.66, "band_gap_with_spin_orbit_eV": 1.22, "magnetic_order": "antiferromagnetic"}, "notes_on_the_results": {"notes": ["HSE06 with spin–orbit coupling isn't set up here for magnets. The change that the coupling makes in r²SCAN+rVV10 would leave a gap of 3.21 eV, but what it does to this partly filled shell there needn't hold in HSE06.", "The remaining notes are on the crystal's structure and ground state.", "In its magnetic order, a distortion strains the crystal by up to 2.1% and shifts atoms by up to 0.06 Å, which is averaged out in the structure that is given."]}, "run_times": {"this_property": ["HSE06 single point with band energies, 2 runs (16 atoms, 18 k-points, bands at 6 k-points, spin-polarised): 7.1 to 7.8 min each on 32 vCPUs.", "PBEsol+U single point, 2 runs (16 atoms, 8 k-points, spin-polarised): 66 s to 9.5 min each on 4 vCPUs (Intel Xeon).", "PBEsol+U search for the lowest filling of the orbitals (16 atoms, 8 k-points, spin-polarised, light settings): 4.5 min on 4 vCPUs (Intel Xeon).", "Together these used 9.0 vCPU-hours."]}}